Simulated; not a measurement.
{"formula": "PuB6", "space_group": "Pm-3m", "property": "phonon spectrum", "method": {"name": "harmonic phonons by finite displacements in r²SCAN", "program": "The DFT code for the forces and phonopy 4.13 for the dynamical matrices, with our own scripts for the force constants, their interpolation and the sums", "known_error": "In our tests on crystals that r²SCAN makes magnetic metals, the highest optical frequency at Γ, without any longitudinal shift, was typically 4% from the measured one and at worst 19% (12 crystals), but it gave a stable ferromagnet (hcp Co) a large imaginary mode in two programs. Those tests had phonopy's usual interpolation, and not this one, which hasn't been tested against measurement. It's least sure for the softest sound waves, which it can make too stiff or too soft, and so for the displacements, above all in layers, chains or molecules."}, "notes": ["The force constants are from frozen waves at 7 distinct wavevectors, on a superlattice that is at least 11 Å across.", "Its magnetic state has less symmetry than its space group, as has any distortion that comes with it, which can split modes, and where it makes two kinds of one named point, the softer is listed.", "The electrons are smeared by 0.15 eV, which weakens any anomaly that comes from the Fermi surface.", "The sums over the modes are given whether or not the crystal survives to each temperature, and leave out anharmonicity, thermal expansion, the electrons' part and the spins' part.", "The k-points can move a metal's low modes far: in our tests a denser mesh raised one by half in one metal, and made a large imaginary one real in another.", "An instability that the Fermi surface causes between the calculated wavevectors could be missed, as could a weak one to a uniform strain.", "The Debye temperature is that of a Debye spectrum with the same mean frequency, and can lie far from the usual one, which rests on the sound waves.", "The vibrations are calculated without spin–orbit coupling, which can shift them with such heavy atoms.", "We haven't tested the vibrations of any compound of Np, Pu, Am or Cm against measurement.", "The remaining notes are on the crystal's structure and ground state.", "A partly filled 5f shell has several states in r²SCAN, and a calculation can end in one that is up to 0.1 eV per atom above the lowest, with another gap and another ranking of the magnetic orders. In our tests, r²SCAN's volumes for metals with moments on plutonium ran from 6% too small to 10% too large.", "The ground state's moments on plutonium are the spins alone, without the orbital moments that spin–orbit coupling brings. The real moments on plutonium, and their order, may be quite different, and in many such metals they vanish.", "DFT can miss strong correlation in the 5f bands of plutonium, so the real states at the Fermi level may be quite different.", "r²SCAN can give a metal moments that are too large, or that the real one lacks, and can choose the wrong order."], "values": {"has_imaginary_modes": false, "highest_frequency_cm-1": 1312, "optical_frequencies_at_gamma_cm-1": [158, 159, 159, 514, 514, 518, 577, 580, 580, 694, 731, 731, 880, 880, 880, 1175, 1178, 1312], "frequencies_at_zone_boundary_cm-1": {"X": [64, 64, 75, 242, 242, 428, 428, 457, 534, 554, 554, 576, 722, 742, 742, 837, 923, 923, 1169, 1184, 1275], "M": [68, 79, 81, 242, 305, 427, 431, 496, 497, 591, 613, 614, 728, 730, 746, 767, 899, 961, 1192, 1199, 1228], "R": [78, 78, 79, 239, 240, 240, 607, 607, 608, 614, 615, 615, 726, 726, 726, 765, 765, 981, 1202, 1208, 1208]}, "dispersion_cm-1": {"(ζ, 0, 0)": {"ζ = 0": [0, 0, 0, 158, 159, 159, 514, 514, 518, 577, 580, 580, 694, 731, 731, 880, 880, 880, 1175, 1178, 1312], "ζ = 1/8*": [31, 32, 58, 165, 165, 218, 504, 509, 517, 573, 576, 581, 702, 729, 732, 875, 886, 887, 1173, 1178, 1307], "ζ = 1/4*": [53, 54, 72, 188, 189, 332, 479, 482, 524, 564, 567, 581, 721, 724, 735, 862, 900, 903, 1171, 1180, 1294], "ζ = 3/8*": [63, 65, 77, 222, 222, 423, 444, 447, 531, 555, 559, 581, 721, 738, 740, 846, 915, 918, 1168, 1186, 1279], "ζ = 1/2": [66, 68, 79, 241, 241, 425, 427, 458, 534, 552, 556, 580, 721, 742, 744, 837, 921, 925, 1167, 1189, 1272]}, "(ζ, ζ, 0)": {"ζ = 0": [0, 0, 0, 158, 159, 159, 514, 514, 518, 577, 580, 580, 694, 731, 731, 880, 880, 880, 1175, 1178, 1312], "ζ = 1/8*": [42, 56, 61, 172, 217, 231, 493, 502, 520, 565, 573, 586, 709, 730, 730, 875, 886, 893, 1173, 1178, 1302], "ζ = 1/4*": [63, 70, 70, 215, 307, 367, 444, 472, 523, 540, 574, 592, 728, 729, 735, 851, 898, 922, 1172, 1182, 1276], "ζ = 3/8*": [70, 76, 76, 270, 283, 443, 467, 468, 469, 580, 591, 593, 729, 729, 749, 802, 903, 950, 1183, 1193, 1244], "ζ = 1/2": [71, 80, 80, 241, 305, 430, 430, 497, 497, 594, 612, 612, 729, 729, 750, 767, 900, 962, 1199, 1199, 1221]}, "(ζ, ζ, ζ)": {"ζ = 0": [0, 0, 0, 158, 159, 159, 514, 514, 518, 577, 580, 580, 694, 731, 731, 880, 880, 880, 1175, 1178, 1312], "ζ = 1/8*": [58, 58, 64, 222, 223, 244, 479, 508, 510, 566, 566, 590, 712, 730, 730, 881, 881, 898, 1173, 1177, 1297], "ζ = 1/4": [67, 71, 73, 312, 313, 398, 405, 489, 490, 569, 570, 599, 731, 732, 733, 862, 863, 938, 1179, 1183, 1261], "ζ = 3/8*": [74, 77, 78, 283, 284, 297, 549, 552, 552, 593, 594, 605, 729, 730, 733, 810, 811, 972, 1194, 1199, 1222], "ζ = 1/2": [78, 78, 79, 239, 240, 240, 607, 607, 608, 614, 615, 615, 726, 726, 726, 765, 765, 981, 1202, 1208, 1208]}}, "density_of_states": {"bin_width_cm-1": 100, "percent_of_modes": [14, 1, 6, 7, 9, 19, 2, 15, 7, 6, 0, 9, 5, 0]}, "mean_frequency_cm-1": 610, "mean_frequency_by_element_cm-1": {"Pu": 72, "B": 700}, "debye_temperature_of_the_mean_frequency_K": 1170, "widest_gap_cm-1": 186, "branch_groups": [{"branches": 3, "range_cm-1": [0, 81], "kinetic_energy_percent": {"Pu": 99}}, {"branches": 9, "range_cm-1": [158, 615], "kinetic_energy_percent": {"B": 100}}, {"branches": 3, "range_cm-1": [694, 750], "kinetic_energy_percent": {"B": 100}}, {"branches": 3, "range_cm-1": [765, 981], "kinetic_energy_percent": {"B": 100}}, {"branches": 3, "range_cm-1": [1167, 1312], "kinetic_energy_percent": {"B": 100}}], "zero_point_energy_meV_per_atom": 113.4, "vibrational_free_energy_meV_per_atom": {"50 K": 113, "100 K": 112, "200 K": 105, "298 K": 94, "600 K": 34, "1000 K": -94}, "vibrational_entropy_J_per_K_mol_atoms": {"50 K": 1.7, "100 K": 4.0, "200 K": 8.5, "298 K": 13.0, "600 K": 24.9, "1000 K": 36.1}, "isochoric_heat_capacity_J_per_K_mol_atoms": {"50 K": 2.6, "100 K": 4.5, "200 K": 9.1, "298 K": 13.4, "600 K": 20.3, "1000 K": 23.0}, "isochoric_specific_heat_at_298_K_J_per_g_K": 0.304, "mean_on_site_force_constant_N_per_m": {"Pu": 78, "B": 367}, "rms_displacement_along_one_axis_at_298_K_Å": {"Pu": 0.078, "B": 0.063}, "rms_displacement_along_one_axis_at_0_K_Å": {"Pu": 0.032, "B": 0.053}}, "structure": {"cell": {"a": 4.113}, "sites": [["Pu", "1a", 0, 0, 0], ["B", "6f", 0.1993, 0.5, 0.5]], "relaxed_in": "r²SCAN", "starting_structure": "a measured one from the Crystallography Open Database"}, "ground_state": {"method": "r²SCAN", "program": "dft", "energy_above_hull_meV_per_atom": 0, "magnetic_order": "antiferromagnetic"}, "notes_on_the_results": {"notes": ["For the interpolation, each force constant is shared among its pair's periodic images, with weights that fall as the seventh power of their distance, and the shares are then adjusted to meet Born and Huang's conditions of rotational invariance and zero stress. That leaves the modes at the superlattice's own wavevectors as they were calculated.", "The zone's boundary is listed only where a wave doubles the cell. The softest mode there has 100% of its kinetic energy on Pu, and moves the atoms mostly across the wavevector. Pu moves furthest.", "The forces are those of its calculated antiferromagnetic order at 0 K.", "The dispersion's lines are in the reciprocal axes of the conventional cell, and run from Γ up to the wave that doubles the primitive cell. A point with * is interpolated, which is least sure for the lowest branches, and can make a real mode imaginary, or an imaginary one real. The moments make some equivalent directions unlike. Each line is only one of those, and its indices don't say which."]}, "run_times": {"this_property": ["r²SCAN single point, 29 runs (spin-polarised): from 19 s (14 atoms, 864 k-points) to 33 min (56 atoms, 216 k-points) on 16 vCPUs, summing to 4.0 h.", "phonopy, phonon spectrum and thermal properties from given force constants (7 atoms): 2 s on 4 vCPUs (AMD EPYC).", "phonopy, phonon spectrum and thermal properties from given force constants (7 atoms): 1 s on 1 vCPU (Intel Xeon).", "phonopy, phonon density of states from given force constants (7 atoms): 1 s on 1 vCPU (Intel Xeon).", "phonopy, phonon dispersion from given force constants (7 atoms): 1 s on 1 vCPU (Intel Xeon).", "Together these used 64 vCPU-hours."]}}